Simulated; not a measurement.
{"formula": "Sr4P3", "space_group": "I-43d", "property": "optical response and colour of a metal", "method": {"name": "r²SCAN+rVV10", "program": "dft", "known_error": "In our tests on 21 metals, its reflectance near 633 nm missed the measured one by 4 percentage points in the median, but by 19 to 28 in copper, TiN and AuAl₂, and in an earlier test by 38 in VN."}, "notes": ["The spectrum is that of independent particles, without local fields or spin–orbit coupling. The free electrons' damping isn't calculated, but taken as 0.1 eV. The transitions between bands are smeared by 0.1 eV, and their lifetimes, which would smooth peaks and dips, are left out.", "A reflectance is a flat surface's at normal incidence, and the colour is that of its mirror reflection in daylight. They and ε are means over polarisations. The film is free-standing and has that mean ε, and the sunlight is AM1.5G. The sphere is far smaller than the wavelength, and a value for a range is a mean over photon energy.", "The lowest plasmon is taken as the first energy at which ε₁ rises through zero with an ε₂ under 2, or under 5 if that zero is sharp. The strongest peak of energy loss can lie far higher."], "structure": {"cell": {"a": 9.216}, "sites": [["Sr", "16c", 0.0696, 0.0696, 0.0696], ["P", "12a", 0.375, 0, 0.25]], "relaxed_in": "r²SCAN+rVV10", "starting_structure": "a calculated one from the Alexandria database"}, "values": {"unscreened_plasma_energy_of_free_electrons_eV": 1.65, "lowest_plasmon_eV": 1.38, "interband_onset_eV": null, "width_of_clear_window_above_plasmon_eV": 0.0, "reflectance_percent": {"450 nm": 32, "550 nm": 19, "633 nm": 15, "650 nm": 14}, "permittivity_at_633_nm": {"ε1": 5.0, "ε2": 0.26}, "interband_ε2": {"0.5 eV": 22, "0.75 eV": 10, "1 eV": 7.0, "1.25 eV": 2.8, "1.5 eV": 0.66, "2 eV": 0.23, "3 eV": 9.8, "5 eV": 7.5}, "colour_CIELAB": {"L*": 51, "a*": 1, "b*": -20, "C*": 20}, "sunlight_absorbed_by_an_opaque_piece_percent": 72, "daylight_through_a_10_nm_film_percent": 89, "absorption_of_a_small_sphere_in_water_um2_per_um3": {"400 to 700 nm": 3.0, "700 to 1350 nm": 14}, "mean_interband_ε2_from_800_to_2500_nm": 6.6}, "ground_state": {"method": "r²SCAN+rVV10", "program": "dft", "energy_above_hull_meV_per_atom": 55, "magnetic_order": "none"}, "notes_on_the_results": {"notes": ["With the transitions between bands, the lowest plasmon lies at 1.38 eV, where the mean ε₁ rises through zero and ε₂, with the free electrons' part, is 1.5.", "Up to 8 eV, the mean ε₂ of the transitions between bands has local peaks of 9.9 at 3.1 eV and 9.2 at 5.3 eV. It is already over 1 at 0.3 eV, the lowest energy that is looked at, so no onset is given. But it falls under 1 higher up. Counting only energies below 5 eV, it stays there longest from 1.43 eV, and that stretch ends at 2.63 eV. It is over 1 at the plasmon, so no clear window, in which it would stay under 1, opens there.", "Between 0.5 and 5 eV, a small sphere of it in water absorbs with its most prominent peak at 1.20 eV, where its cross-section for each volume is 30 μm² per μm³ and ε is −1.8 + 3.4i. The sphere's plasmon needs ε₁ near −3.5 and a small ε₂."]}, "run_times": {"this_property": ["r²SCAN+rVV10 single point with independent-particle optics (14 atoms, 6×6×6 k-mesh, 203 bands, k·p interpolation between the k-points): 1.7 min on 4 vCPUs (Intel Xeon)."]}}